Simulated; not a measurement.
{"formula": "MgUB2O7", "space_group": "Pbcm", "property": "effective masses", "method": {"name": "r²SCAN without spin–orbit coupling or phonons, as the bare bands' conductivity masses, averaged over each edge's carriers at 300 K", "program": "The DFT code and BoltzTraP2 26.3.1"}, "notes": ["A carrier's mass is the harmonic mean over directions.", "The distance to the next band is the least at one k-point, among the states within 0.1 eV of the edge.", "A density-of-states mass gives the effective density of states at 300 K, and can lie under the conductivity mass where a band isn't parabolic.", "Values are capped at 50 mₑ. A heavier mass is only rough, and the interpolation's noise can make it far too light.", "In reality an actinide's 5f bands are much changed by spin–orbit coupling and by correlation, which are left out, so the figures for any edge that is made of them are only a rough guide.", "Coordinates of k are in the reciprocal axes of the conventional cell.", "The remaining notes are on the crystal's structure and ground state.", "Where empty 5f levels set the gap, that in r²SCAN can be far narrower than a hybrid functional's, and we haven't tested it against measurement.", "With spin–orbit coupling a gap in r²SCAN is usually too narrow, so it needn't be nearer the real one than the gap without."], "caution": "Some of these results are doubtful; see the notes after them.", "structure": {"cell": {"a": 7.345, "b": 9.777, "c": 7.888}, "sites": [["Mg", "4d", 0.2347, 0.0485, 0.25], ["U", "4d", 0.2233, 0.4478, 0.25], ["B", "4d", 0.129, 0.7419, 0.25], ["B", "4d", 0.4686, 0.7879, 0.25], ["O", "4d", 0.0189, 0.6317, 0.25], ["O", "4d", 0.0756, 0.8729, 0.25], ["O", "4d", 0.3157, 0.7024, 0.25], ["O", "4d", 0.3613, 0.2331, 0.25], ["O", "4d", 0.4567, 0.9265, 0.25], ["O", "8e", 0.2266, 0.0498, 0.5207]], "relaxed_in": "r²SCAN", "starting_structure": "a measured one from the Crystallography Open Database"}, "values": {"electron_mass_mₑ": "over 50", "electron_masses_by_direction_mₑ": {"along b": "over 50", "along a": "over 50", "along c": "over 50"}, "electron_density_of_states_mass_mₑ": 28, "effective_density_of_conduction_states_at_300_K_per_cm3": 3.7e+21, "conduction_bottom_at": "zone-boundary point k = (0.5, 0, 0)", "distance_to_the_next_conduction_band_eV": 0.0, "hole_mass_mₑ": 4.1, "hole_masses_by_direction_mₑ": {"along b": 2.7, "along c": 2.9, "along a": "over 50"}, "hole_density_of_states_mass_mₑ": 6.2, "effective_density_of_valence_states_at_300_K_per_cm3": 3.9e+20, "valence_top_at": "zone-boundary point k = (0.5, 0, 0)", "distance_to_the_next_valence_band_eV": 0.03}, "ground_state": {"method": "r²SCAN", "program": "dft", "energy_above_hull_meV_per_atom": 0, "magnetic_order": "none"}, "notes_on_the_results": {"notes": ["Electrons, whose edge lies at the zone-boundary point k = (0.5, 0, 0): 57 mₑ along b, 140 along a and 220 along c, with a harmonic mean of 100. Their density-of-states mass, with all bands and valleys, is 27.7 mₑ. At the edge's own wavevector, the next band lies 0.03 eV higher. Among the states within 0.1 eV of the edge, that vertical distance falls to zero.", "Holes, whose edge lies at the zone-boundary point k = (0.5, 0, 0): 2.71 mₑ along b, 2.88 along c and 82 along a, with a harmonic mean of 4.12. Their density-of-states mass, with all bands and valleys, is 6.21 mₑ. At the edge's own wavevector, the next band lies 0.33 eV lower. Among the states within 0.1 eV of the edge, that vertical distance falls to about 0.03 eV.", "With spin–orbit coupling the valence top is at Γ, so the holes' masses may differ from these.", "The remaining notes are on the crystal's structure and ground state.", "The ground state's band edges weren't searched for again with spin–orbit coupling, so its gap with that may be too wide."], "on_the_method": {"known_error": "We have no test on bands as narrow as its electrons' and holes', whose masses depend strongly on the functional, and whose real carriers often hop as small polarons."}}, "run_times": {"this_property": ["r²SCAN single point with band energies, 7 runs (44 atoms, 3×3×3 k-mesh): from 11 s (bands at 2 k-points) to 81 s (bands at 320 k-points) on 16 vCPUs (AMD EPYC), summing to 4.5 min.", "BoltzTraP2, band interpolation and Boltzmann transport (44 atoms, 24 bands, 323 irreducible k-points): 13 s on 4 vCPUs (AMD EPYC).", "Together these used 73 vCPU-minutes."]}}